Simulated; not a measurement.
{"formula": "KH3PO3F", "space_group": "P2_1/c", "property": "Seebeck coefficient against doping and temperature", "of": {"carriers": "holes"}, "method": {"name": "Boltzmann equation at a constant relaxation time, on HSE06's bands with spin–orbit coupling, as our own script fitted them to its levels and r²SCAN's", "program": "The DFT code and BoltzTraP2 26.3.1", "known_error": "In our only tests with gaps over 1 eV in r²SCAN, on three oxides and TiCoSb, whose gaps reach 2.2 eV, it fell short of all 14 measured coefficients, typically by a third. Our checks add no k-points between the lines that a note describes, so a value can occasionally be off by several times what they show, above all where many bands cross near an edge, as in a supercell."}, "notes": ["Each mass is that of one parabolic band with as many holes and the same conductivity or Seebeck coefficient.", "The values without an axis are for grains of all orientations side by side. In so low a symmetry the axes are the conductivity's principal ones, which are found anew at each doping and temperature.", "While one sign of carrier conducts, the coefficient depends on how the relaxation time changes with energy, and not on its length. The second set of values has scattering in proportion to the density of states, which in doped crystals missed measurements by more, nearly always falling short, and sometimes had the wrong sign.", "The highest power factor is sought among the dopings of 10¹⁷ to 10²¹ per cm³ that give the coefficient the carriers' own sign, and leave the Fermi level within 0.5 eV of the gap.", "Doping only moves the Fermi level in the static crystal's bands, which is crude at 10²¹ per cm³. Phonon drag and polarons are left out, and whether the crystal can be so doped or so heated isn't calculated.", "The remaining notes are on the crystal's structure and ground state.", "The gap in r²SCAN is typically 20 to 30% too narrow, by our tests."], "caution": "Some of these results are doubtful; see the notes after them.", "values": {"net_doping_per_cm3": [1e+18, 1e+19, 1e+20, 1e+21], "seebeck_coefficient_microvolt_per_K": {"300 K": [748, 549, 350, 149], "600 K": [774, 576, 377, 172], "900 K": [795, 596, 398, 195]}, "seebeck_coefficient_with_scattering_by_density_of_states_microvolt_per_K": {"300 K": [714, 516, 317, 117], "600 K": [758, 559, 360, 156], "900 K": [784, 585, 387, 185]}, "seebeck_coefficient_by_axis_microvolt_per_K": {"best conducting": {"300 K": [754, 556, 357, 157], "600 K": [778, 579, 380, 175], "900 K": [795, 596, 397, 194]}, "second": {"300 K": [734, 536, 337, null], "600 K": [774, 576, 377, 171], "900 K": [796, 598, 399, 197]}, "third": {"300 K": [751, 552, null, null], "600 K": [null, null, null, null], "900 K": [null, null, null, null]}}, "conductivity_over_relaxation_time_1e18_per_ohm_m_s": {"300 K": [0.0016, 0.016, 0.15, 1.3], "600 K": [0.00079, 0.0079, 0.078, 0.68], "900 K": [0.00052, 0.0052, 0.052, 0.46]}, "conductivity_over_relaxation_time_by_axis_1e18_per_ohm_m_s": {"best conducting": {"300 K": [0.0021, 0.021, 0.2, 1.8], "600 K": [0.0011, 0.011, 0.11, 0.95], "900 K": [0.00072, 0.0072, 0.072, 0.64]}, "second": {"300 K": [0.0014, 0.013, 0.13, 1.1], "600 K": [0.00065, 0.0065, 0.064, 0.56], "900 K": [0.00043, 0.0043, 0.043, 0.38]}, "third": {"300 K": [0.0013, 0.013, 0.13, null], "600 K": [null, null, null, null], "900 K": [null, null, null, null]}}, "fermi_level_below_the_valence_band_top_eV": {"300 K": [-0.18, -0.12, -0.06, 0.0], "600 K": [-0.41, -0.29, -0.17, -0.05], "900 K": [-0.65, -0.47, -0.29, -0.1]}, "conductivity_mass_in_electron_masses": {"300 K": [18, 18, 18, 22], "600 K": [36, 36, 36, 41], "900 K": [54, 54, 55, 61]}, "seebeck_mass_in_electron_masses": {"300 K": [7.2, 7.1, 7.1, 6.0], "600 K": [4.4, 4.4, 4.3, 3.7], "900 K": [3.4, 3.4, 3.4, 3.1]}, "highest_power_factor_over_relaxation_time_1e10_W_per_m_K2_s": {"300 K": 3.2, "600 K": 2.1, "900 K": 1.8}, "doping_at_that_power_factor_per_cm3": {"300 K": 6e+20, "600 K": 7e+20, "900 K": 9e+20}, "seebeck_coefficient_at_that_power_factor_microvolt_per_K": {"300 K": 194, "600 K": 204, "900 K": 205}, "gap_of_these_bands_eV": 8.49}, "structure": {"cell": {"a": 6.489, "b": 10.817, "c": 7.768, "beta": 125.33}, "sites": [["K", "4e", 0.059, 0.1833, 0.4492], ["H", "4e", 0.2781, 0.0343, 0.8741], ["H", "4e", 0.2844, 0.5586, 0.7334], ["H", "4e", 0.418, 0.7197, 0.0548], ["P", "4e", 0.3968, 0.0425, 0.2062], ["O", "4e", 0.2241, 0.0713, 0.9623], ["O", "4e", 0.337, 0.5095, 0.2177], ["O", "4e", 0.3709, 0.1526, 0.3142], ["F", "4e", 0.255, 0.7303, 0.4569]], "relaxed_in": "r²SCAN", "starting_structure": "a measured one from the Crystallography Open Database"}, "ground_state": {"method": "r²SCAN", "program": "dft", "energy_above_hull_meV_per_atom": 14, "magnetic_order": "none"}, "notes_on_the_results": {"notes": ["The holes are so heavy that they may hop rather than move in bands, which the calculation assumes.", "The bands are r²SCAN's, corrected by a fit to HSE06's own levels at 37 k-points. Near the edges the fit misses a point that is left out of it by about 1 meV, on average.", "The bands have a gap of 8.49 eV, against a gap of 7.40 eV in r²SCAN with spin–orbit coupling.", "Within 0.3 eV of their top, the valence bands have maxima at Γ (one valley), at the zone-boundary point k = (0, 0.5, 0) (one valley, 0.03 eV lower) and at a point near k = (0.18, 0, 0.12) (2 valleys, 0.29 eV lower). Here k is in the reciprocal axes of the conventional cell. Valleys with a barrier of under 15 meV between them count as one. Where two bands cross, the interpolation can make the crossing look like a valley.", "The sums count the calculated bands' states within 1.2 eV of the band edges, with BoltzTraP2's limit on the Fermi function's argument (fd._FD_XMAX) set to 60. For the second set, our script finds the mean squared velocity at each energy in bins of 0.005 meV, on up to eight randomly shifted k-meshes.", "BoltzTraP2 interpolated the bands from 524 k-points that symmetry leaves distinct, and misses further points near the edges by about 1 meV. The crystal's lattice planes lie up to 10.8 Å apart, so each k-point near a band edge was put on a line of 12 across the zone, at right angles to those planes. As a check, the sums were repeated with lines of half as many, and with a Fourier series that is smoother from one line to the next, each time with other random shifts. That changes the given tables of Seebeck coefficients and conductivities by 5% or less, with a coefficient's size taken as at least 86 μV/K and at most 500. Any that it changes by over 5%, or doesn't give, is null, as is an axis's coefficient wherever its conductivity is. So is any mass or power factor that rests on one, or itself changes by over 10%, or whose best doping isn't settled."]}, "run_times": {"this_property": ["r²SCAN+SOC single point with band energies, 6 runs (36 atoms, 24 k-points): from 17 s (bands at 3 k-points) to 1.7 min (bands at 61 k-points) on 16 vCPUs, summing to 5.3 min.", "Gaussian-process model of a hybrid's correction to the bands, 3 runs: 1 to 2 s each on 4 vCPUs (Intel Xeon), summing to 5 s.", "HSE06+SOC single point with band energies, 3 runs (36 atoms, 12 k-points, light settings): from 1.8 min (bands at 9 k-points) to 2.4 min (bands at 12 k-points) on 32 vCPUs (Intel Xeon), summing to 6.2 min.", "r²SCAN+SOC single point with band energies, 5 runs (36 atoms, 24 k-points): from 1.9 min to 5.0 min (both of those: bands at 71 k-points) on 16 vCPUs (Intel Xeon), summing to 17 min.", "BoltzTraP2, band interpolation and Boltzmann transport, 3 runs (36 atoms, 22 bands): from 30 s (374 irreducible k-points) to 43 s (524 irreducible k-points) on 4 vCPUs (AMD EPYC), summing to 1.8 min.", "BoltzTraP2, band interpolation and search for valleys (36 atoms, 22 bands, 176 irreducible k-points): 3 s on 4 vCPUs (AMD EPYC).", "Together these used 9.3 vCPU-hours."]}}